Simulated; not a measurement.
{"formula": "C12H16Br2CuN2O3", "space_group": "P-1", "property": "relaxed structure and formation energy", "method": {"name": "r²SCAN+rVV10", "program": "dft", "known_error": "On molecular and organic crystals with hydrogen in our tests, none with a Hubbard U, it put 14 formation energies 0.1 eV per atom below their measured enthalpies, and made volumes 5% too small, on average. Its competing phases and elements may have used any of our builds. Put on one zero, their energies agreed within 0.13 meV per atom in nine of ten, but about one magnetic run in fifty ended in another state."}, "notes": ["The hull is built from a list of measured and predicted phases of these elements, in the same method. Most of those were relaxed by a learned potential and then loosely by DFT, which in a few left the potential's cell as it was.", "In our tests the cohesive energies of 22 transition metals missed by 0.4 eV per atom on average, and a compound carries its elements' errors in proportion.", "The formation energy leaves out zero-point energy, which matters with so much hydrogen.", "The cohesive energy is relative to free atoms, and not to free molecules.", "An organic compound can lie far above the hull and still keep, since its bonds change only over high barriers.", "The groups are judged by their atoms' distances, and leave out bonds to metals.", "A label such as N1 counts that element's sites, in the structure's order.", "The formation energy is relative to N₂ molecules, H₂ molecules, fcc Cu, graphite, O₂ molecules and solid Br₂.", "Our list of phases has no other structure of this formula, so none was compared.", "r²SCAN binds monovalent Cu in oxides too weakly against divalent Cu and the metal, by about 0.1 eV for each Cu atom in our test against measurement. So it makes Cu₂O unstable against CuO and Cu, though the real one is stable. r²SCAN binds monovalent Cu in halides too weakly against divalent Cu and the metal, by 0.3 to 0.5 eV for each Cu atom in our tests against measurement. So it makes the real CuCl, CuBr and CuI unstable, and halides with less Cu too stable.", "Its gap is called direct or indirect in the zone of the magnetic cell, which is twice as large as the crystal's primitive cell and folds its bands.", "Without a U, the gap in r²SCAN+rVV10 of a compound with moments on an open d shell can be several times too narrow.", "r²SCAN+rVV10 can choose the wrong magnetic order, or give one to a crystal that really has none."], "values": {"formation_energy_eV_per_atom": -0.279, "energy_above_hull_meV_per_atom": 206, "cohesive_energy_eV_per_atom": 4.59, "band_gap_eV": 1.53, "gap_is_direct": true, "least_direct_gap_eV": 1.53, "density_g_per_cm3": 2.0, "volume_Å3_per_atom": 10.62, "magnetic_order": "antiferromagnetic", "kind_of_order_is_decided_in_this_method": true, "net_moment_μB_per_formula_unit": 0.0, "covalent_groups_of_non_metals_per_formula_unit": {"C6H7NO": 2, "H2O": 1}, "dimensions_of_bonding": 0, "is_polar": false, "nearest_neighbours_Å": {"H–O": 0.98, "H–C": 1.08, "N–C": 1.34, "N–Cu": 1.97, "H–Br": 2.17, "Cu–Br": 2.43}, "neighbours": {"N1 and N2": "2 C at 1.34 Å (119 to 120° apart) and 1 Cu at 1.97 Å", "H1": "1 O at 0.99 Å, facing 1 Br at 2.17 Å (O–H···Br 169°)", "H2, H3, H4, H5, H6, H7, H8, H9, H11, H12, H14 and H15": "1 C at 1.08 to 1.10 Å", "H10": "1 O at 1.01 Å, facing 1 O at 1.56 Å (O–H···O 170°)", "H13 and H16": "1 O at 0.98 Å, facing 1 Br at 2.28 to 2.37 Å (O–H···Br 165 to 169°)", "Cu": "2 N at 1.97 Å, 2 O at 2.05 and 2.26 Å and 2 Br at 2.43 and 3.17 Å [CuN₂O₂Br₂ octahedron, uneven bonds, angles 77 to 99°]", "C1 and C11": "2 H at 1.09 to 1.10 Å (108° apart), 1 O at 1.41 to 1.42 Å and 1 C at 1.50 Å (O–C–C 110 to 111°)", "C2, C3, C7, C8, C10 and C12": "1 H at 1.08 to 1.09 Å and 2 C at 1.38 to 1.39 Å (C–C–C 119°)", "C4 and C5": "1 N at 1.34 Å and 2 C at 1.39 to 1.50 Å", "C6 and C9": "1 H at 1.08 Å, 1 N at 1.34 Å and 1 C at 1.38 Å (N–C–C 122°)", "O1 and O2": "1 H at 0.99 to 1.01 Å, 1 C at 1.41 to 1.42 Å and 1 Cu at 2.05 to 2.26 Å (C–O–Cu 106 to 110°)", "O3": "2 H at 0.98 Å (107° apart)", "Br1": "2 Cu at 2.43 and 3.17 Å (92° apart)", "Br2": "1 H at 2.17 Å"}, "shortest_distances_of_other_pairs_Å": {"Cu–C": 2.81}, "lowest_mixture_of_other_formulas": [{"formula": "NH4Br", "space_group": "P-43m", "share_of_atoms": 0.333, "formation_energy_eV_per_atom": -0.6, "structure_is_from": "the Materials Project"}, {"formula": "C", "share_of_atoms": 0.319}, {"formula": "H2O", "space_group": "R-3", "share_of_atoms": 0.25, "formation_energy_eV_per_atom": -1.067, "structure_is_from": "the Materials Project"}, {"formula": "CH4", "space_group": "I-43m", "share_of_atoms": 0.069, "formation_energy_eV_per_atom": -0.258, "structure_is_from": "the Materials Project"}, {"formula": "Cu", "share_of_atoms": 0.028}], "energy_above_that_mixture_meV_per_atom": 206}, "structure": {"cell": {"a": 7.877, "b": 9.68, "c": 11.141, "alpha": 74.25, "beta": 71.51, "gamma": 76.37}, "sites": [["N", "2i", 0.0121, 0.4883, 0.257], ["N", "2i", 0.2024, 0.1932, 0.0453], ["H", "2i", 0.0465, 0.8426, 0.6284], ["H", "2i", 0.0989, 0.9303, 0.295], ["H", "2i", 0.0921, 0.958, 0.7536], ["H", "2i", 0.0988, 0.2402, 0.5215], ["H", "2i", 0.1831, 0.8403, 0.088], ["H", "2i", 0.2211, 0.6819, 0.3582], ["H", "2i", 0.2596, 0.5244, 0.6874], ["H", "2i", 0.3315, 0.3278, 0.8816], ["H", "2i", 0.3449, 0.3464, 0.5433], ["H", "2i", 0.3691, 0.2789, 0.2267], ["H", "2i", 0.37, 0.8839, 0.859], ["H", "2i", 0.3789, 0.574, 0.1067], ["H", "2i", 0.3563, 0.0791, 0.386], ["H", "2i", 0.4298, 0.472, 0.2527], ["H", "2i", 0.4516, 0.1325, 0.7527], ["H", "2i", 0.5012, 0.1628, 0.3907], ["Cu", "2i", 0.0929, 0.3501, 0.1412], ["C", "2i", 0.0502, 0.0379, 0.2426], ["C", "2i", 0.0672, 0.3163, 0.5843], ["C", "2i", 0.1103, 0.6414, 0.3479], ["C", "2i", 0.1459, 0.543, 0.2693], ["C", "2i", 0.1618, 0.0599, 0.1044], ["C", "2i", 0.1593, 0.4734, 0.6754], ["C", "2i", 0.2045, 0.3757, 0.5954], ["C", "2i", 0.2201, 0.9466, 0.0389], ["C", "2i", 0.3045, 0.2174, 0.9222], ["C", "2i", 0.3241, 0.9712, 0.9113], ["C", "2i", 0.3348, 0.4915, 0.1941], ["C", "2i", 0.3688, 0.1091, 0.8519], ["O", "2i", 0.0645, 0.1471, 0.2997], ["O", "2i", 0.3424, 0.3619, 0.1542], ["O", "2i", 0.4028, 0.1711, 0.3519], ["Br", "2i", 0.1911, 0.6207, 0.912], ["Br", "2i", 0.3117, 0.8374, 0.4898]], "relaxed_in": "r²SCAN+rVV10", "before_relaxation": {"source": "a measured one from the Crystallography Open Database", "space_group": "P-1", "cell": {"a": 7.968, "b": 9.854, "c": 11.181, "alpha": 74.97, "beta": 72.48, "gamma": 76.59}, "sites": [["N", "2i", 0.0042, 0.4882, 0.2607], ["N", "2i", 0.1901, 0.1899, 0.054], ["H", "2i", 0.042, 0.846, 0.639], ["H", "2i", 0.0761, 0.9508, 0.2971], ["H", "2i", 0.0871, 0.9552, 0.7527], ["H", "2i", 0.0952, 0.2481, 0.5367], ["H", "2i", 0.1802, 0.8582, 0.091], ["H", "2i", 0.1951, 0.6722, 0.3627], ["H", "2i", 0.2551, 0.5054, 0.6862], ["H", "2i", 0.3217, 0.2991, 0.894], ["H", "2i", 0.3243, 0.3409, 0.5573], ["H", "2i", 0.351, 0.297, 0.212], ["H", "2i", 0.355, 0.8919, 0.883], ["H", "2i", 0.3678, 0.5536, 0.1342], ["H", "2i", 0.38, 0.092, 0.383], ["H", "2i", 0.4015, 0.4598, 0.2643], ["H", "2i", 0.4302, 0.1166, 0.7829], ["H", "2i", 0.5, 0.156, 0.378], ["Cu", "2i", 0.0815, 0.3484, 0.1466], ["C", "2i", 0.0353, 0.0423, 0.2473], ["C", "2i", 0.0702, 0.316, 0.5866], ["C", "2i", 0.1021, 0.6375, 0.3528], ["C", "2i", 0.1377, 0.5388, 0.2767], ["C", "2i", 0.1502, 0.0594, 0.1128], ["C", "2i", 0.1636, 0.4682, 0.677], ["C", "2i", 0.2064, 0.3698, 0.5995], ["C", "2i", 0.2104, 0.9474, 0.0496], ["C", "2i", 0.2931, 0.2091, 0.9337], ["C", "2i", 0.3146, 0.9671, 0.926], ["C", "2i", 0.3233, 0.4817, 0.2076], ["C", "2i", 0.3586, 0.1005, 0.8662], ["O", "2i", 0.0435, 0.1539, 0.3036], ["O", "2i", 0.3251, 0.3564, 0.1658], ["O", "2i", 0.4219, 0.1539, 0.342], ["Br", "2i", 0.1928, 0.6117, 0.9178], ["Br", "2i", 0.3221, 0.8317, 0.4829]]}}, "measured": ["Measured at 150 K: a = 7.968 Å, b = 9.854 Å, c = 11.181 Å, α = 74.97°, β = 72.48° and γ = 76.59° (Lah and Lapanje, Acta Crystallographica C, 2013; COD 2019002). The relaxed volume is 4.0% smaller. In the measured cell, the relaxed fractional coordinates put every atom but H within 0.23 Å of its measured place, and every H within 0.35 Å. A measured place of H is often rough, above all where it was found with X-rays, which hardly see H and put it too near the atom that it is bonded to."], "notes_on_the_results": {"notes": ["DFT reaches this structure both by itself and after a learned potential has taken the relaxation's first steps. No distortion of lower symmetry was looked for, except any that an order of spins or orbitals brings, so the crystal may be unstable against one.", "Through its 2 N, 2 O and 2 Br, Cu shares an edge with 1 Cu. That count leaves out C.", "The strongest bonds, judged by their lengths, form separate CuC₁₂O₂N₂H₁₄Br and H₂O groups and single Br atoms, and the shortest contact between those is H–O at 1.56 Å. Between atoms other than H it is O–O at 2.56 Å."]}, "run_times": {"relaxation_and_ground_state": ["The learned potential PET-MAD, first guess at the structure, which DFT may not use (72 atoms): 28 s on 4 vCPUs (Intel Xeon).", "r²SCAN+rVV10 single point, 25 runs: from 6 s (72 atoms, 12 k-points, light settings) to 66 s (144 atoms, 6 k-points, spin-polarised, light settings) on 16 vCPUs, summing to 7.4 min.", "r²SCAN+rVV10 relaxation, 5 runs (spin-polarised): from 45 s (72 atoms, 12 k-points, 13 steps) to 2.0 min (72 atoms, 60 k-points, 2 steps) on 16 vCPUs, summing to 6.2 min.", "r²SCAN+rVV10 single point with band energies, 2 runs (144 atoms, 32 k-points, spin-polarised): 3.6 min (bands at 47 k-points) and 3.9 min (bands at 80 k-points) on 16 vCPUs.", "Together these used 5.6 vCPU-hours."]}}